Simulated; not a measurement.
{"formula": "BaTiN2", "space_group": "P4/nmm", "property": "Seebeck coefficient against doping and temperature", "of": {"carriers": "electrons"}, "method": {"name": "Boltzmann equation at a constant relaxation time, on r²SCAN's bands with spin–orbit coupling", "program": "The DFT code and BoltzTraP2 26.3.1", "known_error": "In our only tests with gaps over 1 eV in r²SCAN, on three oxides and TiCoSb, whose gaps reach 2.2 eV, it fell short of all 14 measured coefficients, typically by a third. Our checks add no k-points between the lines that a note describes, so a value can occasionally be off by several times what they show, above all where many bands cross near an edge, as in a supercell."}, "notes": ["Each mass is that of one parabolic band with as many electrons and the same conductivity or Seebeck coefficient. Those are of the electrons alone, and count the undoped crystal's own among them.", "While one sign of carrier conducts, the coefficient depends on how the relaxation time changes with energy, and not on its length. The second set of values has scattering in proportion to the density of states, which in doped crystals missed measurements by more, nearly always falling short, and sometimes had the wrong sign.", "The highest power factor is sought among the dopings of 10¹⁷ to 10²¹ per cm³ that give the coefficient the carriers' own sign, and leave the Fermi level within 0.5 eV of the gap.", "Doping only moves the Fermi level in the static crystal's bands, which is crude at 10²¹ per cm³. Phonon drag and polarons are left out, and whether the crystal can be so doped or so heated isn't calculated."], "caution": "Some of these results are doubtful; see the notes after them.", "values": {"net_doping_per_cm3": [1e+18, 1e+19, 1e+20, 1e+21], "seebeck_coefficient_microvolt_per_K": {"300 K": [-457, -259, -75, null], "600 K": [-518, -320, -127, null], "900 K": [-455, -356, -162, null]}, "seebeck_coefficient_with_scattering_by_density_of_states_microvolt_per_K": {"300 K": [-451, -253, -67, null], "600 K": [-507, -309, -114, null], "900 K": [-517, -341, -145, null]}, "seebeck_coefficient_by_axis_microvolt_per_K": {"a": {"300 K": [-457, -259, -75, null], "600 K": [-518, -320, -127, null], "900 K": [-455, -356, -162, null]}, "c": {"300 K": [null, null, null, null], "600 K": [null, null, null, null], "900 K": [null, null, null, null]}}, "conductivity_over_relaxation_time_1e18_per_ohm_m_s": {"300 K": [0.085, 0.85, 7.8, null], "600 K": [0.079, 0.79, 7.4, null], "900 K": [0.093, 0.73, 6.9, null]}, "conductivity_over_relaxation_time_by_axis_1e18_per_ohm_m_s": {"a": {"300 K": [0.13, 1.3, 12, null], "600 K": [0.12, 1.2, 11, null], "900 K": [0.14, 1.1, 10, null]}, "c": {"300 K": [null, null, null, null], "600 K": [null, null, null, null], "900 K": [null, null, null, null]}}, "undoped_seebeck_coefficient_microvolt_per_K": {"600 K": -359, "900 K": -211}, "undoped_seebeck_coefficient_with_scattering_by_density_of_states_microvolt_per_K": {"600 K": -824, "900 K": -556}, "undoped_seebeck_coefficient_by_axis_microvolt_per_K": {"a": {"600 K": -360, "900 K": -212}, "c": {"600 K": null, "900 K": null}}, "undoped_conductivity_over_relaxation_time_1e18_per_ohm_m_s": {"600 K": 0.0013, "900 K": 0.049}, "undoped_conductivity_over_relaxation_time_by_axis_1e18_per_ohm_m_s": {"a": {"600 K": 0.0019, "900 K": 0.073}, "c": {"600 K": null, "900 K": null}}, "undoped_carriers_of_each_sign_per_cm3": {"600 K": 1.2e+16, "900 K": 4.8e+17}, "fermi_level_above_the_conduction_band_bottom_eV": {"300 K": [-0.09, -0.02, 0.09, null], "600 K": [-0.21, -0.09, 0.07, null], "900 K": [-0.34, -0.17, 0.05, null]}, "conductivity_mass_in_electron_masses": {"300 K": [0.33, 0.33, 0.36, null], "600 K": [0.36, 0.36, 0.38, null], "900 K": [0.38, 0.39, 0.41, null]}, "seebeck_mass_in_electron_masses": {"300 K": [0.76, 0.73, 0.56, null], "600 K": [0.61, 0.6, 0.52, null], "900 K": [0.54, 0.53, 0.49, null]}, "highest_power_factor_over_relaxation_time_1e10_W_per_m_K2_s": {"300 K": 6.9, "600 K": 13, "900 K": 18}, "doping_at_that_power_factor_per_cm3": {"300 K": 3e+19, "600 K": 6e+19, "900 K": 9e+19}, "seebeck_coefficient_at_that_power_factor_microvolt_per_K": {"300 K": -172, "600 K": -174, "900 K": -175}, "gap_of_these_bands_eV": 1.0}, "structure": {"origin_choice": 2, "cell": {"a": 3.985, "c": 8.04}, "sites": [["Ba", "2c", 0.25, 0.25, 0.3309], ["Ti", "2c", 0.25, 0.25, 0.9207], ["N", "2a", 0.75, 0.25, 0], ["N", "2c", 0.25, 0.25, 0.6953]], "relaxed_in": "r²SCAN", "starting_structure": "a calculated one, made by putting other elements into a structure from the Materials Project or the Crystallography Open Database and relaxing it with the learned potential PET-OMat"}, "ground_state": {"method": "r²SCAN", "program": "dft", "energy_above_hull_meV_per_atom": 0, "magnetic_order": "none"}, "notes_on_the_results": {"notes": ["The undoped crystal's own electrons and holes change the coefficient by 10 μV/K or more up to 10¹⁸ per cm³ at 900 K, and the second set's often at heavier doping and lower temperature too. Those values hang on the gap, and on giving electrons and holes the same relaxation time. r²SCAN usually makes a gap too narrow. HSE06 gives these bands a gap of 1.74 eV.", "The bands have a gap of 1.00 eV, against a gap of 1.00 eV without spin–orbit coupling.", "Within 0.3 eV of their bottom, the conduction bands have minima at Γ (one valley).", "The sums count the calculated bands' states within 1.2 eV of the band edges, with BoltzTraP2's limit on the Fermi function's argument (fd._FD_XMAX) set to 60. For the second set, our script finds the mean squared velocity at each energy in bins of 0.005 meV, on up to eight randomly shifted k-meshes.", "BoltzTraP2 interpolated the bands from 488 k-points that symmetry leaves distinct, and misses further points near the edges by about 1 meV. The crystal's lattice planes lie up to 8.0 Å apart, so each k-point near a band edge was put on a line of 12 across the zone, at right angles to those planes. As a check, the sums were repeated with lines of half as many, and with a Fourier series that is smoother from one line to the next, each time with other random shifts. That changes the given tables of Seebeck coefficients and conductivities by 3% or less, with a coefficient's size taken as at least 86 μV/K and at most 500. Any that it changes by over 5%, or doesn't give, is null, as is an axis's coefficient wherever its conductivity is. So is any mass or power factor that rests on one, or itself changes by over 10%, or whose best doping isn't settled.", "The undoped values hang on the gap, and the coefficient above all on the assumption that electrons and holes have the same relaxation time. At 600 K they hold only for a perfect crystal, since a real one's defects can outnumber so few carriers. At 300 K so few carriers cross the gap that they aren't given.", "A Seebeck coefficient is also null where the Fermi level would lie over 0.5 eV beyond the gap, which wasn't calculated.", "The values without an axis are for grains of all orientations side by side. It can conduct under 5% as well along c as it does at best, so the coefficient there is of little use, and a few carriers of the other sign can set it.", "The remaining notes are on the crystal's structure and ground state.", "At its size, the gap in r²SCAN is typically 20 to 40% too narrow, by our tests, and can be under half the real one."]}, "run_times": {"this_property": ["r²SCAN+SOC single point with band energies, 3 runs (8 atoms, 64 k-points): from 7 s (bands at 40 k-points) to 15 s (bands at 191 k-points) on 16 vCPUs (AMD EPYC), summing to 34 s.", "r²SCAN+SOC single point with band energies (8 atoms, 64 k-points, bands at 22 k-points): 13 s on 4 vCPUs (AMD EPYC).", "r²SCAN+SOC single point with band energies (8 atoms, 64 k-points, bands at 151 k-points): 62 s on 4 vCPUs (Intel Xeon).", "BoltzTraP2, band interpolation and Boltzmann transport, 3 runs (8 atoms, 7 bands): from 12 s (488 irreducible k-points) to 27 s (384 irreducible k-points) on 4 vCPUs (AMD EPYC), summing to 63 s.", "BoltzTraP2, band interpolation and search for valleys (8 atoms, 7 bands, 343 irreducible k-points): 11 s on 4 vCPUs (AMD EPYC).", "Together these used 19 vCPU-minutes."]}}